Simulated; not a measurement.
{"formula": "Cs2ZnSn3Se8", "space_group": "P2_12_12_1", "property": "relaxed structure and ground state", "method": {"name": "PBE0", "program": "dft", "in_general": "The crystal is relaxed with density functional theory in a plane-wave PAW code, using PBE0, a hybrid functional with a quarter of exact exchange, with spin. DFT starts from a learned potential's guess (PET-MAD or PET-OMat) where that lies near the starting structure, and from the starting structure too where the guess goes far. A few collinear magnetic orders are tried wherever a moment survives, and the relaxation keeps the starting symmetry unless such an order lowers it. All this is at 0 K, for perfectly ordered crystals, without zero-point energy, spin–orbit coupling, a Hubbard U or long-range dispersion forces. Here r²SCAN relaxes each crystal first and searches its magnetic orders. PBE0 then relaxes it again on a coarser k-mesh, and its energy is corrected to the usual mesh by the change that r²SCAN shows between the two. In HSE06, where we tested it, that leaves an error of about 2 meV per atom in an insulator, and up to 20 in a metal. Where both functionals give a crystal no moments and a gap of over 0.15 eV, and r²SCAN shows that the coarser mesh displaces its structure, that is corrected in the same way.", "caveats": ["PBE0 is meant for wide gaps. In our tests, those that it put under 5 eV were 0.5 eV too wide on average, though ZnO's and AgCl's were a little too narrow."]}, "values": {"volume_Å3_per_atom": 36.13, "density_g_per_cm3": 4.33, "formation_energy_eV_per_atom": -0.792, "band_gap_eV": 3.03, "least_direct_gap_eV": 3.03, "magnetic_order": "none"}, "structure": {"cell": {"a": 7.877, "b": 13.766, "c": 18.659}, "sites": [["Cs", "4a", 0.1994, 0.195, 0.1653], ["Cs", "4a", 0.2738, 0.1428, 0.5563], ["Zn", "4a", 0.0123, 1.0044, 0.3478], ["Sn", "4a", 0.0033, 0.4832, 0.6435], ["Sn", "4a", 0.2131, 0.4419, 0.9835], ["Sn", "4a", 0.2532, 0.4565, 0.3156], ["Se", "4a", 0.0081, 0.0934, 0.9681], ["Se", "4a", 0.0049, 0.1081, 0.7538], ["Se", "4a", 0.0294, 0.9134, 0.2324], ["Se", "4a", 0.0303, 0.884, 0.4457], ["Se", "4a", 0.2331, 0.6165, 0.1507], ["Se", "4a", 0.2103, 0.3674, 0.8572], ["Se", "4a", 0.2114, 0.6195, 0.9413], ["Se", "4a", 0.2481, 0.1243, 0.3558]], "relaxed_in": "PBE0", "starting_structure": "a measured one from the Crystallography Open Database", "before_relaxation": {"space_group": "P2_12_12_1", "cell": {"a": 7.815, "b": 12.653, "c": 18.375}, "sites": [["Cs", "4a", 0.2308, 0.1818, 0.1561], ["Cs", "4a", 0.2489, 0.1285, 0.5534], ["Zn", "4a", 0.015, 0.9987, 0.3469], ["Sn", "4a", 0.0018, 0.4866, 0.6508], ["Sn", "4a", 0.2285, 0.4298, 0.9851], ["Sn", "4a", 0.2385, 0.4483, 0.3186], ["Se", "4a", 0.0099, 0.1189, 0.9552], ["Se", "4a", 0.0125, 0.1146, 0.7405], ["Se", "4a", 0.0327, 0.8893, 0.2356], ["Se", "4a", 0.0377, 0.8777, 0.4527], ["Se", "4a", 0.2321, 0.62, 0.1561], ["Se", "4a", 0.2399, 0.357, 0.8555], ["Se", "4a", 0.2422, 0.6245, 0.9492], ["Se", "4a", 0.2482, 0.1313, 0.3517]]}}, "measured": ["Measured at an unlisted temperature: a = 7.815 Å, b = 12.653 Å and c = 18.375 Å (Morris et al., Chemistry of Materials, 2013; COD 4001812). The relaxed volume is 11.3% larger. In the measured cell, the relaxed fractional coordinates put the farthest atom 0.40 Å from its measured place. One Cs atom's nearest Cs in the measured crystal lies at 4.36 Å, and in the relaxed one those two lie 5.08 Å apart. Either the calculation or the measurement may be at fault, since published coordinates are often much less sure than the cell."], "notes_on_the_results": {"notes": ["Relaxed Cs₂ZnSn₃Se₈: space group P2_12_12_1, 56 atoms in the primitive cell, 36.13 Å³ per atom, 4.33 g/cm³", "Neighbours: Cs1 has 9 Se at 3.71 to 4.54 Å and 2 Zn at 4.54 and 4.58 Å [1 more Se at 4.74 Å]. Cs2 has 8 Se at 3.72 to 4.28 Å [1 more Se at 4.54 Å]. Zn has 4 Se (2 at 2.47 and 2 at 2.49 Å) [ZnSe₄ tetrahedron, angles 100 to 117°]. Sn1, Sn2 and Sn3 have 4 Se at 2.46 to 2.58 Å [SnSe₄ tetrahedron, angles 96 to 118°]. Se1 and Se7 have 2 Sn at 2.54 to 2.58 Å (84 to 98° apart) and 3 Cs at 3.84 to 4.54 Å. Se2 and Se6 have 2 Sn at 2.53 to 2.57 Å (84 to 97° apart) and 2 Cs at 3.93 to 4.28 Å. Se3 has 1 Sn at 2.47 Å, 1 Zn at 2.49 Å (Sn–Se–Zn 98°) and 3 Cs (1 at 3.72, 1 at 3.99 and 1 at 4.29 Å). Se4 and Se5 have 1 Sn at 2.46 to 2.49 Å, 1 Zn at 2.47 Å (Sn–Se–Zn 98 to 108°) and 1 Cs at 3.75 to 3.79 Å. Se8 has 1 Zn at 2.49 Å, 1 Sn at 2.50 Å (Zn–Se–Sn 102°) and 2 Cs at 3.71 and 3.75 Å. The shortest Sn–Sn distance is 3.44 Å and Zn–Sn 3.72 Å.", "DFT ends in this structure both from the starting structure and from a learned potential's guess. Those two relaxations were in r²SCAN, from whose result PBE0 went on.", "Formation energy: −0.792 eV per atom, from bcc Cs (space group Im-3m), hcp Zn (space group P6_3/mmc), grey Sn (space group Fd-3m) and trigonal Se (space group P3_121).", "Magnetism: no moments.", "r²SCAN had relaxed the crystal to 34.32 Å³ per atom.", "Band gap (PBE0): 3.03 eV, direct, at Γ. On this structure r²SCAN's gap is 1.84 eV, and direct. PBE0 is meant for wide gaps. In our tests, those that it put under 5 eV were 0.5 eV too wide on average, though ZnO's and AgCl's were a little too narrow."]}, "run_times": {"this_calculation": ["The learned potential PET-MAD, first guess at the structure, which DFT may not use (56 atoms): 26 s on 4 vCPUs (AMD EPYC).", "r²SCAN single point, 5 runs (56 atoms): from 41 s (6 k-points, spin-polarised) to 2.3 min (24 k-points) on 16 vCPUs, summing to 6.5 min.", "r²SCAN single point, 2 runs (56 atoms, 2 k-points): 29 to 35 s each on 4 vCPUs.", "r²SCAN relaxation, 4 runs (56 atoms): from 28 s (2 k-points, 6 steps) to 4.8 min (24 k-points, 7 steps) on 16 vCPUs, summing to 7.0 min.", "PBE0 relaxation (56 atoms, 2 k-points, 10 steps): 7.9 min on 32 vCPUs (Intel Xeon).", "PBE0 single point (56 atoms, 2 k-points): 72 s on 32 vCPUs (AMD EPYC).", "r²SCAN single point with band energies, 2 runs (56 atoms, 6 k-points): 47 s (bands at 6 k-points) and 1.7 min (bands at 30 k-points) on 16 vCPUs (AMD EPYC).", "PBE0 single point with band energies (56 atoms, 4 k-points, bands at 1 k-point): 3.0 min on 32 vCPUs (AMD EPYC).", "Together these used 11 vCPU-hours."]}}